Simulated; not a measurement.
{"formula": "Mg30MnTiO32", "space_group": "P4/mmm", "property": "relaxed structure and formation energy", "method": {"name": "r²SCAN+U (U = 1.7 eV on Mn and 1.4 eV on Ti)", "program": "dft", "known_error": "On oxides and halides with a U in our tests, it missed measured formation enthalpies by 0.03 eV per atom and volumes by 1% on average. Its competing phases and elements may have used any of our builds. Put on one zero, their energies agreed within 0.13 meV per atom in nine of ten, but about one magnetic run in fifty ended in another state."}, "notes": ["A learned potential took the relaxation's first steps, and DFT finished it. No distortion of lower symmetry was looked for, except any that an order of spins or orbitals brings, so the crystal may be unstable against one.", "The hull is built from a list of measured and predicted phases of these elements, in the same method. Most of those were relaxed by a learned potential and then loosely by DFT, which in a few left the potential's cell as it was.", "The energies of the metals with a U, and of O₂, F₂ and Cl₂, each have a shift that is fitted to measured formation enthalpies.", "A label such as Mg1 counts that element's sites, in the structure's order.", "The formation energy is relative to hcp Mg, Mn's fitted energy, Ti's fitted energy and O₂'s fitted energy.", "In our tests on oxides, the gap in r²SCAN with a U missed measured ones by 0.5 eV on average, and was about as often too wide as too narrow.", "r²SCAN+U can choose the wrong magnetic order, or give one to a crystal that really has none."], "caution": "Some of these results are doubtful; see the notes after them.", "structure": {"cell": {"a": 8.447, "c": 8.448}, "sites": [["Mg", "1a", 0, 0, 0], ["Mg", "1c", 0.5, 0.5, 0], ["Mg", "2e", 0, 0.5, 0.5], ["Mg", "2f", 0, 0.5, 0], ["Mg", "4j", 0.2499, 0.2499, 0], ["Mg", "4k", 0.2496, 0.2496, 0.5], ["Mg", "8s", 0.251, 0, 0.2488], ["Mg", "8t", 0.249, 0.5, 0.2488], ["Mn", "1b", 0, 0, 0.5], ["Ti", "1d", 0.5, 0.5, 0.5], ["O", "2g", 0, 0, 0.2432], ["O", "2h", 0.5, 0.5, 0.2424], ["O", "4i", 0, 0.5, 0.2483], ["O", "4l", 0.2506, 0, 0], ["O", "4m", 0.2558, 0, 0.5], ["O", "4n", 0.2492, 0.5, 0], ["O", "4o", 0.2439, 0.5, 0.5], ["O", "8r", 0.2499, 0.2499, 0.2503]], "relaxed_in": "r²SCAN+U (U = 1.7 eV on Mn and 1.4 eV on Ti)", "before_relaxation": {"source": "a calculated one from the Materials Project", "space_group": "P4/mmm", "cell": {"a": 8.539, "c": 8.563}, "sites": [["Mg", "1a", 0, 0, 0], ["Mg", "1c", 0.5, 0.5, 0], ["Mg", "2e", 0, 0.5, 0.5], ["Mg", "2f", 0, 0.5, 0], ["Mg", "4j", 0.2501, 0.2501, 0], ["Mg", "4k", 0.2491, 0.2491, 0.5], ["Mg", "8s", 0.2509, 0, 0.249], ["Mg", "8t", 0.2501, 0.5, 0.249], ["Mn", "1b", 0, 0, 0.5], ["Ti", "1d", 0.5, 0.5, 0.5], ["O", "2g", 0, 0, 0.2436], ["O", "2h", 0.5, 0.5, 0.2407], ["O", "4i", 0, 0.5, 0.2493], ["O", "4l", 0.2505, 0, 0], ["O", "4m", 0.2565, 0, 0.5], ["O", "4n", 0.249, 0.5, 0], ["O", "4o", 0.2472, 0.5, 0.5], ["O", "8r", 0.2499, 0.2499, 0.2508]]}}, "values": {"formation_energy_eV_per_atom": -2.984, "energy_above_hull_meV_per_atom": 31, "band_gap_eV": 1.54, "density_g_per_cm3": 3.7, "volume_Å3_per_atom": 9.42, "magnetic_order": "ferrimagnetic", "kind_of_order_is_decided_in_this_method": false, "net_moment_μB_per_formula_unit": 3.0, "dimensions_of_bonding": 3, "is_polar": false, "nearest_neighbours_Å": {"Mg–O": 2.05, "Mn–O": 2.16, "Ti–O": 2.16}, "neighbours": {"Mg1, Mg2, Mg3 and Mg4": "6 O at 2.05 to 2.13 Å [MgO₆ octahedron]", "Mg5, Mg6, Mg7 and Mg8": "6 O at 2.10 to 2.12 Å [MgO₆ octahedron]", "Mn": "6 O (4 at 2.16 and 2 at 2.17 Å) [MnO₆ octahedron]", "Ti": "6 O (4 at 2.16 and 2 at 2.18 Å) [TiO₆ octahedron]", "O1 and O5": "5 Mg at 2.06 to 2.12 Å and 1 Mn at 2.16 to 2.17 Å", "O2 and O7": "5 Mg at 2.05 to 2.12 Å and 1 Ti at 2.16 to 2.18 Å", "O3, O4, O6 and O8": "6 Mg at 2.10 to 2.13 Å"}, "shortest_distances_of_other_pairs_Å": {"Mg–Mg": 2.97, "Mg–Mn": 2.98, "Mg–Ti": 2.99}, "lowest_mixture_of_other_formulas": [{"formula": "MgO", "space_group": "Fm-3m", "share_of_atoms": 0.906, "formation_energy_eV_per_atom": -3.047, "structure_is_from": "the Materials Project"}, {"formula": "MgTiO3", "space_group": "R-3", "share_of_atoms": 0.078, "formation_energy_eV_per_atom": -3.251, "structure_is_from": "the Materials Project"}, {"formula": "Mn", "share_of_atoms": 0.016}], "energy_above_that_mixture_meV_per_atom": 31}, "notes_on_the_results": {"notes": ["The lowest orders that were compared lie within 1 meV per magnetic atom of each other, so in this method the crystal would order only below about 10 K, if at all, unless other pairs of spins couple more strongly.", "Through its 6 O, each Mg shares edges with 10 to 12 Mg, 0 to 1 Mn and 0 to 1 Ti, and corners with 2 to 6 Mg (Mg–O–Mg 177 to 180°), 0 to 2 Mn and 0 to 2 Ti. Through its 6 O, Mn shares edges with 12 Mg, and corners with 6 Mg. Through its 6 O, Ti shares edges with 12 Mg, and corners with 6 Mg.", "No other structure of this formula was found to lie lower.", "The lowest calculated mixture of competing phases rests on the fitted energy of Mn, with which that metal's compounds are usually off by 0.1 eV for each of its atoms, and seldom by over 0.3. Alloys and other metal-rich compounds of Mn are left out in r²SCAN+U, and one of them might lower the mixture.", "The magnetic order is undecided, since the lowest states are too close to rank with confidence.", "Occupations of the d shells' natural orbitals, out of 1 for each spin, with U = 1.7 eV on Mn and 1.4 eV on Ti: Mn, majority 1.00 × 5 and minority 0.11 × 2, 0.04 × 3; Ti, majority 0.98 × 2, 0.15 × 2, 0.08 and minority 0.14 × 2, 0.07, 0.06 × 2.", "The electrons with a U may settle in several states, and this is the lowest that a search found in this cell. The orbitals with a U have less symmetry than the starting structure, and the atoms were free to follow.", "Whether the band gap is direct is left open, since the calculated cell is nearly 32 copies of a smaller one, whose bands it folds together."]}, "run_times": {"relaxation_and_ground_state": ["The learned potential PET-OMat, first guess at the structure, which DFT may not use (64 atoms): 13 s on 4 vCPUs (AMD EPYC).", "r²SCAN+U single point, 12 runs (spin-polarised): from 10 s (64 atoms, 12 k-points, light settings) to 72 s (128 atoms, 8 k-points, light settings) on 16 vCPUs, summing to 6.7 min.", "r²SCAN+U search for the lowest filling of the orbitals (64 atoms, 4 k-points, spin-polarised, light settings): 14 min on 16 vCPUs (AMD EPYC).", "r²SCAN+U search for the lowest filling of the orbitals (64 atoms, 4 k-points, spin-polarised, light settings): 47 s on 4 vCPUs (AMD EPYC).", "r²SCAN+U relaxation, 5 runs (spin-polarised): from 86 s (64 atoms, 3×3×3 k-mesh, 5 steps) to 5.3 min (128 atoms, 48 k-points, 5 steps) on 16 vCPUs, summing to 13 min.", "r²SCAN+U single point with band energies, 2 runs (64 atoms, 96 k-points, spin-polarised): 80 s (bands at 48 k-points) and 84 s (bands at 55 k-points) on 16 vCPUs (AMD EPYC).", "Together these used 9.6 vCPU-hours."]}}